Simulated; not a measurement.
{"film": "amorphous InGaZnO₄ of low density (5.53 g/cm³)", "defect": "one H in an oxygen vacancy", "method": "Plane-wave PAW DFT in VASP 6.6.1, with the potentials In_d, Ga_d_GW, Zn, O and H, at 450 eV, in a periodic amorphous cell of about 72 metal atoms, made self-consistent at the one k-point (¼, ¼, ¼). Each run begins with a rough one in PBEsol, which in a charged cell gives a BRMIX warning, as it starts from neutral atoms. Every run is a single point at a structure that r²SCAN relaxed in our DFT code, in a cell that a learned potential had quenched. A defect's structure is a minimum from a search about one site. It needn't be the lowest there, nor its charge the stable one. The cell has one defect for about 100 O, and a uniform background cancels any charge. Its O are matched to the perfect film's by the least movement, which also names any vacant site, and a distance from the defect is from the nearest of that site and its H. r²SCAN and LAK are meta-GGAs, and HSE06 is a screened hybrid. A shift is a core electron's binding energy, as XPS sees it, less its element's mean in the perfect cell. An initial-state shift has no hole, and is that of the depth of r²SCAN's 1s level, for the metals too. A shift with the hole comes from the cost in total energy of taking an electron from one atom's O 1s, In 3d, Ga 2p or Zn 2p shell and out of the cell, while the valence electrons relax, without spin, and the atoms and the other core electrons are held. That cost less the 1s level's depth is set against its mean over eight O, or two atoms of that metal, drawn at random from the perfect cell, and the difference is added to the initial-state shift. A defect's cell is aligned with the perfect one on the levels of the half of the atoms that lie furthest from the defect. The atoms described are any hydroxyl's O, the nearest metal to any H on metal and, where electrons are trapped, the nearby metal or pair of metals whose spheres gain most s electrons in r²SCAN. Beside an H, those must also match the metals that hold the electrons in our DFT code. If that leaves no O or no metal, the most changed one is added, which is that within 4 Å whose 1s level the defect moves most, up or down. In, Ga and Zn count as bonded to O within 2.65, 2.35 and 2.5 Å, and to H within 2.45, 2.2 and 2.25, and H to O within 1.3.", "film's_making": "The film is modelled by 8 cubic, periodic and stoichiometric cells of 168 atoms, with no surface and no hydrogen of their own. A learned potential cooled each from a melt, at 10 K/ps from 1,900 to 700 K, in a swollen box that it then released, which left it less dense, with wider voids. r²SCAN relaxed the cells to zero pressure, though a cube keeps a shear stress of about 1 GPa, and aged them: it put a vacancy (neutral, and +2) or a proton at each O, or a hydride beside each metal atom, relaxed, undid that and relaxed again, and kept any form that was over 0.04 eV lower with no O–O or metal–metal bond. A wider search can still find lower ones. A sputtered or ALD film isn't made so, and its structure may differ.", "known_errors": "An initial-state shift can have the wrong sign beside a defect: in our first 450 or so defects, r²SCAN's hole added 0.4 to 1.0 eV at a hydroxyl, and took 0.3 to 1.0 eV from a metal with trapped electrons, 0.2 ± 0.1 from a hydride's metal and 0.1 ± 0.2 from an O beside a vacancy. Beside a charged defect that was alone, with no free carriers, the shifts would be roughly 0.2 eV higher for each positive charge and lower for each negative one, which can be 100% of them, and that isn't added. The few drawn atoms leave the zero of the shifts with a hole unsure by about 0.04 eV, or 8% of a shift of 0.5 eV. In five defects' cells, a cutoff of 600 eV or four k-points moved r²SCAN's shifts by at most 0.01 eV, or 2% of their mean size. Between gases, such shifts were within about 5% of those of PySCF with all electrons, though each metal had only two or three gases. No larger cell was tried, and no second code has repeated a film.", "lab_check": "Against hydroxyls' measured O 1s shifts in eight crystalline hydroxides and oxyhydroxides, r²SCAN's were 14% (0.16 eV) off on average, mostly too small, which passes our bar of 25%. LAK's and HSE06's were 12% off. In amorphous InGaZnO₄, ZnGa₂O₄ and ZnAl₂O₄, seven separations of O 1s from a metal's line, less the same in that metal's own oxide, were 92% (0.23 eV) off in r²SCAN, which misses that bar, though the sources themselves scatter by 0.1 to 0.3 eV. The shifts of metal–metal bonds in GaSe and InSe had the right sign and were 33% too small, but are too few for a test. No shift at a vacancy or a hydride was checked.", "series": "XPS shifts: single H atoms in oxygen vacancies in amorphous InGaZnO₄ of low density (5.53 g/cm³)", "cell": {"name": "cell 1, site 111", "atoms_with_no_defect": "In24 Ga24 Zn24 O96", "side_Å": 13.11, "film's_density_g/cm³": 5.53}, "charge": "+1", "hydrogen_is": "H on metal", "metals_about_the_vacant_site_in_the_perfect_film": "InGa2", "atoms_within_4_Å_of_the_defect_or_described_below,_by_their_numbers_in_this_cell,_xyz_in_Å": "the vacant site: 0.20 0.16 0.02; H 167: 0.00 0.00 0.00; Ga 35: 0.62 -1.36 0.58; In 12: -0.53 0.28 -2.07; O 122: 0.22 2.14 -1.48; Ga 29: 1.41 2.33 -0.13; O 125: 1.26 -1.03 -2.17; O 139: -0.24 -1.57 2.22; O 134: -0.09 -2.79 -0.37; O 154: 2.44 -1.49 0.63; O 105: 2.93 1.22 -0.17; Zn 51: 2.86 -0.55 -1.06; O 114: 0.70 2.65 1.56; O 95: -2.55 0.34 -1.58; O 94: -2.27 1.58 1.37; O 127: 1.93 0.12 2.88; Zn 54: -2.94 1.89 -0.41; Ga 40: -1.13 2.98 1.68; Ga 36: 0.23 -2.75 -2.20; O 112: -1.00 -1.59 -3.17; Ga 41: 0.86 -1.10 3.64", "atoms": [{"line": "O 1s of atom 122", "is": "the most changed O within 4 Å", "neighbours_(and_how_many_O_each_metal_has)": "Ga at 1.82 Å (4 O), Zn at 1.99 Å (5 O), In at 2.09 Å (5 O)", "from_the_defect_Å": 2.48, "in_the_perfect_film": "Ga at 1.85 Å (4 O), Zn at 1.94 Å (5 O), In at 2.13 Å (6 O)", "moved_from_there_Å": 0.19, "initial-state_shift_in_r²SCAN_eV": 0.11, "of_which_the_change_from_the_perfect_film_eV": 0.6, "shift_with_the_hole_eV": {"r²SCAN": 0.27, "LAK": 0.29, "HSE06": 0.26}}, {"line": "Ga 2p of atom 35", "is": "the nearest metal to an H on metal", "neighbours": "O at 1.83, 1.85 and 1.87 Å; H at 1.60 Å; nearest metal Zn at 2.89 Å", "from_the_defect_Å": 1.6, "in_the_perfect_film": "O at 1.81, 1.83, 1.85 and 1.86 Å; nearest metal Zn at 2.85 Å", "moved_from_there_Å": 0.15, "initial-state_shift_in_r²SCAN_eV": 0.27, "of_which_the_change_from_the_perfect_film_eV": 0.41, "shift_with_the_hole_eV": {"r²SCAN": 0.1, "LAK": 0.13, "HSE06": 0.1}}], "other_atoms_within_4_Å": {"columns": "the atom (and its neighbours), its distance from the defect in Å, its initial-state shift in r²SCAN, and the change in that from the perfect film, in eV", "rows": ["In 12 (5 O and 1 H, was 6 O) 2.15 0.36 0.41", "Ga 29 (4 O) 2.49 0.17 0.24", "O 125 (InGaZn2) 2.71 0.50 0.23", "O 139 (Ga3) 2.73 0.82 0.06", "O 134 (Ga2Zn) 2.81 0.28 -0.02", "O 154 (InGaZn) 2.85 -0.26 0.04", "O 105 (InGaZn, was In2GaZn) 2.94 0.24 -0.09", "Zn 51 (4 O) 2.96 -0.12 -0.05", "O 114 (InGa2) 2.97 0.10 0.03", "O 95 (In2Zn2) 3.02 -0.38 0.08", "O 94 (Ga2Zn) 3.09 0.25 0.07", "O 127 (In2Ga) 3.35 0.07 0.02", "Zn 54 (4 O) 3.52 -0.25 0.02", "Ga 40 (4 O) 3.53 -0.29 0.01", "Ga 36 (5 O) 3.53 0.50 0.07", "O 112 (InGa2Zn) 3.69 0.39 0.00", "Ga 41 (4 O) 3.89 0.27 0.01"]}, "initial-state_shifts_in_r²SCAN_of_the_cell's_95_O": {"mean_change_from_the_perfect_film_of_the_11_within_4_Å_eV": 0.09, "greatest_eV": {"here": 1.14, "at_the_same_sites_in_the_perfect_film": 1.17}, "number_over_+0.8_eV": {"here": 2, "at_the_same_sites_in_the_perfect_film": 2}}, "rough_addition_to_the_shifts_beside_the_defect_if_it_were_alone,_with_no_background_or_free_carriers,_as_a_point_charge_in_the_film's_calculated_static_permittivity_eV": 0.23, "mean_seconds_for_one_hole_on_16_vCPUs,_with_the_last_two_starting_from_r²SCAN's_orbitals": {"the start in PBEsol": 279, "r²SCAN": 532, "LAK": 617, "HSE06": 2806}, "run_times": ["r²SCAN ground state, with core levels and field gradients, in VASP, 2 runs (168 atoms): 738 to 1,008 s each on 16 vCPUs (AMD EPYC, Intel Xeon).", "single points with a core hole in r²SCAN, then LAK, then HSE06, in VASP, 2 runs (168 atoms): 2,570 to 5,904 s each on 16 vCPUs (Intel Xeon).", "LAK ground state, with core levels and field gradients, in VASP (168 atoms): 662 s on 16 vCPUs (Intel Xeon).", "HSE06 ground state, with core levels and field gradients, in VASP (168 atoms): 3,701 s on 16 vCPUs (AMD EPYC)."]}